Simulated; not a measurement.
{"formula": "Y8PdS3", "space_group": "P6_3mc", "property": "orbital make-up of the electronic states", "method": {"name": "r²SCAN+rVV10, with Löwdin's projections of the states", "program": "our DFT code", "known_error": "In our tests on 61 crystals, our DFT code and VASP agreed within 0.05 eV on a centre and 1 point on a share nine times in ten, but another choice of orbitals often changes a share by 10 to 60% of itself, and typically moves a centre by 0.1 eV, or by 0.3 for an early metal's d and 0.7 for a metal's p."}, "notes": ["Our DFT code projects the states on free atoms' orbitals, made orthogonal by Löwdin's method, and our own script averages over energy, so counts and shares are approximate.", "A shell's centre is the mean energy of the middle 80% of its filled states, over all its element's atoms, and its marks are the means around their 10% and 90% points. Its count includes its share of the bonds, so a formally empty shell has one too.", "Energies are from the Fermi level, and states are counted down to −12 eV, or −17 for Y 4d and S 3p. A shell may have gaps between its marks, so its centre is a mean and needn't be a level. Weight in a distant band can pull a mark far out, and the centre too.", "Densities of states are of both spins, and are converged to about 5%, except beside narrow peaks and in dips. Those at the Fermi level are averaged over about 0.1 eV, so beside a steep edge they take in its tail.", "The rest of the states lies in shells that aren't named, such as most elements' outer s, or in no orbital, as between the atoms. Most metals' empty p shells aren't projected on, so their neighbours' counts and shares take in part of that weight.", "The d shell of Y is wide enough to take in part of the neighbours' states, so its weight in the filled states and at the Fermi level can be too high."], "caution": "The crystal's structure or ground state is in some doubt; see the notes after the results.", "values": {"filled_shells": {"Y 4d": {"electrons_per_atom": 2.0, "centre_eV": -1.91, "lower_mark_eV": -6.7, "upper_mark_eV": -0.3}, "Pd 4d": {"electrons_per_atom": 9.2, "centre_eV": -3.96, "lower_mark_eV": -4.1, "upper_mark_eV": -3.9}, "S 3p": {"electrons_per_atom": 4.6, "centre_eV": -5.19, "lower_mark_eV": -5.8, "upper_mark_eV": -3.9}}, "states_at_the_fermi_level_per_eV_per_atom": 0.6, "mean_states_per_eV_per_atom_in_ranges_from_the_fermi_level": {"−1.5 to 0 eV": 0.72, "−0.3 to 0 eV": 0.61, "0 to 0.3 eV": 0.68, "0 to 1.5 eV": 0.81}, "shares_at_the_fermi_level_percent": {"Y 4d": 83, "S 3p": 2, "Pd 4d": 2, "the rest": 13}, "states_at_the_fermi_level_per_eV_per_atom_of_its_element": {"Y 4d": 0.75, "Pd 4d": 0.11, "S 3p": 0.051}}, "structure": {"cell": {"a": 7.661, "c": 12.673}, "sites": [["Y", "2a", 0, 0, 0], ["Y", "2b", "1/3", "2/3", 0.2409], ["Y", "6c", 0.1598, 0.8402, 0.7462], ["Y", "6c", 0.4945, 0.5055, 1.0015], ["Pd", "2b", "1/3", "2/3", 0.6303], ["S", "6c", 0.1695, 0.8305, 0.3739]], "relaxed_in": "r²SCAN+rVV10", "starting_structure": "a calculated one from the Alexandria database"}, "ground_state": {"method": "r²SCAN+rVV10", "program": "our DFT code", "energy_above_hull_meV_per_atom": 107, "magnetic_order": "ferrimagnetic", "kind_of_order_is_decided_in_this_method": false}, "notes_on_the_results": {"notes": ["Within 1.5 eV of the Fermi level the density of states, per eV and atom and averaged over about 0.1 eV, is highest (1.23) at −0.60 eV. It stays above half of that from −1.18 to −0.28 eV. Within 1.5 eV of the Fermi level it is lowest (0.33) at −1.35 eV.", "The remaining notes are on the crystal's structure and ground state.", "The magnetic order is undecided, since the lowest states are too close to rank with confidence. DFT often gives a metal weak moments that the real one lacks, so this one's may not be real."]}, "run_times": {"this_property": ["Our DFT code, r²SCAN+rVV10 single point with density of states, 2 runs (24 atoms, 108 k-points, 600-point k-mesh for the density of states, spin-polarised): 7.1 to 9.6 min each on 16 vCPUs."]}}